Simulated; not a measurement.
{"step": "H2O* → OH* + H*", "covered_by": "(Cp)*, 3 in the cell, or 1.9 a nm²", "abbreviations": {"Cp": "cyclopentadienyl, C5H5"}, "face": "Rh(111)", "about": "Part of a network of reactions for the thermal atomic layer deposition of Rh on itself. The slab was cut from the crystal at rev-vdW-DF2's lattice (a = 3.811 Å), and is 6.6 Å thick, with its lowest 50% of atoms held. In rev-vdW-DF2's tests of this slab with Cl, CO and an adatom, a finer k-mesh than the energies' moved an energy of adsorption by up to 0.01 eV (0.6%), a wider cell (where the site was the same) by 0.04 eV (2.1%), and more held layers by 0.06 eV (3.0%), where the percentages are of those energies' mean size. The clean slab has no moment in rev-vdW-DF2, but r²SCAN+rVV10 has a magnetic state that is 3 meV an atom lower, which isn't used.", "method": "Plane-wave PAW DFT in our DFT code. rev-vdW-DF2 made the structures and vibrations, from starts that learned potentials proposed, and r²SCAN+rVV10, optB88-vdW and RPBE are single points on those structures. optB88-vdW is close kin to rev-vdW-DF2, so their agreement shows little. RPBE has no dispersion, so it binds large fragments too weakly, to the slab and to each other. A star marks what is adsorbed. Energies are electronic, with no zero-point energy unless they say so. PET-MAD ran with D3 dispersion. The slab is Rh100, with its lowest 50 atoms held, in a cell of 1.57 nm² by 22.5 Å, with a dipole correction. Its k-mesh is 2×2 shifted for structures and 3×3 for energies, which are extrapolated from a Gaussian smearing of 0.2 eV. Each energy had a search for lower electronic states. rev-vdW-DF2's also tested for a magnet, and the other methods have spin only where it found one. In a bond or a structure the slab's atoms are marked (s) and the layer's (l), and z is from the slab's highest atom under the layer alone. Atoms count as bonded within 1.22 times the sum of their covalent radii plus 0.1 Å, and hollows of different stacking aren't told apart. Wavenumbers are with the slab held still, so by the reduced mass the stretch of a bond to one of its atoms is too low, by up to about half where that atom is much the lighter. The layer is held still too, so the stretch of a heavy atom's bond to one of its light atoms can be several times too low. The layer's copies are spectators, and whatever the equation names is added to them. Every structure has that same count, which stay whole on the slab but are arranged anew, and its energy is taken against the layer alone, as its own search arranged it, which needn't be the lowest way. What is added can squeeze the spectators into the rest of a small cell, which can cost more than on a wide face at this coverage. Only a metal atom that is added, bare or in a complex, may bond to spectators, and not if one of its ligands is their like. Any other bond to one counts as another species, and so as another step. Whether such a layer would form, or last at a process's temperature, isn't tested here. Each reactant and product is at its lowest found, in a cell of its own with the whole layer.", "the_layer_alone_in_rev-vdW-DF2": {"copies_by_their_bonds": {"C to 1 Rh (×5)": 3}}, "search": "The learned potential PET-MAD began 18 scans and 40 guesses with the bonds half made, tried tops in 64 further arrangements of the spectators, and refined the lowest. DFT tried 3 of its lowest paths, and a lower one may exist. Moves between sites, of the spectators too, are taken to be faster than the step.", "known_errors": ["Against 15 barriers of small molecules on Ru, Rh, Ir and NiAl, derived from measurements (three are those of functionals that match molecular beams, one of them RPBE), the mean absolute error was 0.41 eV (46% of the mean size) in rev-vdW-DF2, 0.50 (55%) in r²SCAN+rVV10, 0.35 (39%) in optB88-vdW and 0.16 (18%) in RPBE. On average rev-vdW-DF2 put the 7 from the gas 0.56 eV (77%) too low, the 5 splittings on the surface 0.29 eV (31%) too low and the 3 recombinations 0.28 eV (22%) too high. In rev-vdW-DF2, 29 differences between them of over 0.2 eV (0.87 on average) were 58% off, and 86% had the right sign. So rev-vdW-DF2 missed our pass mark (0.2 eV and 25%, with differences under 50% off and 85% right in sign). RPBE met it. Trends between faces are barely tested. No measured case had a halogen, a precursor or a large ligand, or was on Mo or a silicide.", "That check is of clean faces. Among spectators only two values were checked, water's binding among O on Ru and CO's barrier to burning among O on Rh (with 0.44 of a layer, against the measured 0.5), and the mean absolute error was 0.18 eV (20% of the mean size) in rev-vdW-DF2, 0.33 (37%) in r²SCAN+rVV10, 0.18 (21%) in optB88-vdW and 0.27 (30%) in RPBE. These are too few for a pass.", "A lower arrangement may exist. A fragment that is no step's reactant has seldom had such a start.", "Of 161 random states and tops on covered faces, a search twice as long from another seed found one lower by over 0.1 eV for 29 (18%), by 1.12 eV at most, and only a higher one for 25. It found one for 1 of the 2 that had none.", "In 14 random cases with no spin in the narrower cells, VASP's r²SCAN+rVV10 gave the saddles' heights over their two ends within 0.008 eV of this program's on average (1.0% of their mean size), and 0.04 eV at worst."], "outcome": "The top is a saddle that was converged on DFT's forces, with a negative curvature along its mode. DFT relaxations from its two sides gave the structures before and after it. Those could stop at 0.05 eV/Å, so either may be a shelf and no true minimum.", "top_above_the_reactants_eV": {"covered": {"rev-vdW-DF2": 0.75, "r²SCAN+rVV10": 0.72, "optB88-vdW": 0.81, "RPBE": 1.02, "range": "0.30 eV, 36% of their mean size (0.09 eV without RPBE)"}, "clean": {"rev-vdW-DF2": 0.92, "r²SCAN+rVV10": 0.97, "optB88-vdW": 0.95, "RPBE": 1.01}}, "top_above_the_free_molecule_eV": {"covered": {"rev-vdW-DF2": 0.34, "r²SCAN+rVV10": 0.25, "optB88-vdW": 0.35, "RPBE": 0.91, "range": "0.66 eV, 143% of their mean size (0.10 eV without RPBE)", "signs": "agree"}, "clean": {"rev-vdW-DF2": 0.41, "r²SCAN+rVV10": 0.32, "optB88-vdW": 0.44, "RPBE": 0.93}}, "top_above_the_products_eV": {"covered": {"rev-vdW-DF2": 0.85, "r²SCAN+rVV10": 0.99, "optB88-vdW": 0.85, "RPBE": 0.75, "range": "0.24 eV, 28% of their mean size (0.14 eV without RPBE)"}, "clean": {"rev-vdW-DF2": 0.95, "r²SCAN+rVV10": 1.14, "optB88-vdW": 0.94, "RPBE": 0.77}}, "reaction_energy_eV": {"covered": {"rev-vdW-DF2": -0.1, "r²SCAN+rVV10": -0.27, "optB88-vdW": -0.05, "RPBE": 0.28, "range": "0.55 eV, 314% of their mean size (0.22 eV without RPBE)", "signs": "differ, but only by RPBE's"}, "clean": {"rev-vdW-DF2": -0.03, "r²SCAN+rVV10": -0.17, "optB88-vdW": 0.01, "RPBE": 0.24}}, "rise_of_the_top_from_the_clean_face_eV": {"rev-vdW-DF2": -0.08, "r²SCAN+rVV10": -0.08, "optB88-vdW": -0.09, "RPBE": -0.02, "range": "0.07 eV, of values near zero (0.01 eV without RPBE)", "signs": "too near zero to tell"}, "rates": {"about": "By transition-state theory, at kT/h over the highest in free energy of the top and the two sides, with no tunnelling, diffusion or count of equivalent paths. Where two fragments meet, a constant is per site, and is to be multiplied by both coverages. The adsorbate's atoms vibrate harmonically on a rigid slab, with imaginary modes and those under 50 cm⁻¹ raised to that, which understates the entropy of what is loosely bound. They leave out the layer's own vibrations and the entropy of its arrangements.", "°C": [200, 300, 400], "forward": {"rev-vdW-DF2_zero_point_change_to_the_top_eV": -0.18, "rev-vdW-DF2_prefactor_over_the_top_at_300_°C_per_s": "2.4e+11", "log10_rate_constant_per_s": {"rev-vdW-DF2": [5.3, 6.4, 7.1], "r²SCAN+rVV10": [5.6, 6.6, 7.3], "optB88-vdW": [4.7, 5.9, 6.7], "RPBE": [2.4, 4.0, 5.1], "range": [3.2, 2.6, 2.2], "range_without_RPBE": [0.9, 0.7, 0.6]}}, "backward": {"rev-vdW-DF2_zero_point_change_to_the_top_eV": -0.09, "rev-vdW-DF2_prefactor_over_the_top_at_300_°C_per_s": "2.5e+13", "log10_rate_constant_per_s": {"rev-vdW-DF2": [5.2, 6.7, 7.8], "r²SCAN+rVV10": [3.6, 5.4, 6.7], "optB88-vdW": [5.1, 6.7, 7.7], "RPBE": [6.3, 7.6, 8.6], "range": [2.7, 2.2, 1.9], "range_without_RPBE": [1.6, 1.3, 1.1]}}, "from_the_gas": {"about": "Of an ideal gas that is trapped at every collision, and then either leaves or takes this step, on 15 sites a nm². It assumes a free way to where the path begins, which may be a ready hole in the layer, so the real chance may be orders of magnitude lower.", "collisions_per_site_and_s_at_10_Pa": [19000.0, 17000.0, 16000.0], "log10_chance_per_collision_if_the_way_in_is_free": {"rev-vdW-DF2": [-4.8, -4.4, -4.0], "r²SCAN+rVV10": [-3.9, -3.6, -3.3], "optB88-vdW": [-5.0, -4.5, -4.1], "RPBE": [-10.9, -9.4, -8.3], "range": [7.0, 5.8, 5.0], "range_without_RPBE": [1.1, 0.9, 0.8]}}}, "in_rev-vdW-DF2": {"apart": {"H2O*": "no bond to the slab", "H*": "H to 3 Rh", "OH*": "O to 2 Rh"}, "along_the_path": {"before": {"eV_against_the_top_on_the_structures_mesh": -0.72, "parting_O1–H3_Å": 0.98, "bonded": "no bond to the slab"}, "top": {"eV_against_the_top_on_the_structures_mesh": 0.0, "parting_O1–H3_Å": 1.49, "bonded": "O to 1 Rh; H to 2 Rh"}, "after": {"eV_against_the_top_on_the_structures_mesh": -0.79, "parting_O1–H3_Å": 4.41, "bonded": "O to 2 Rh; H to 3 Rh"}}, "at_the_top": {"bonds_to_the_slab_Å": {"O1–Rh(s)": [2.13], "H3–Rh(s)": [1.88, 1.95]}, "own_bonds_Å": {"O1–H2": 0.98}, "bader_charge_e": -0.33, "bader_charges_e": {"O1": -0.98, "H2": 0.52, "H3": 0.13}, "work_function_eV": {"the_layer_alone": 4.02, "with_it": 4.07}, "wavenumbers_cm-1": "992i 140 166 273 359 649 744 819 3579", "to_the_nearest_spectators_Å": ["O1–H(l) 2.60", "H3–H(l) 2.83", "H3–H(l) 3.98"], "structure_Å": "O1 0.00 0.00 1.94; H2 -0.39 -0.86 2.21; H3 -1.07 0.57 1.07; Rh(s) 0.48 -0.30 -0.11; Rh(s) -2.22 -0.26 -0.16; Rh(s) -0.90 2.07 -0.16; H(l) 2.47 0.73 2.32; H(l) -3.46 -0.19 2.38; H(l) -1.89 4.20 2.49"}}, "notes": ["H2O* is bound differently on the clean face (O to 1 Rh), so the two faces' values are of unlike states.", "Some of the clean face's values are from a cell of another width."], "run_times": ["a search for a fragment's layers with the learned potential PET-MAD (160 atoms): 1,438 s on 16 vCPUs (AMD EPYC).", "anneals by molecular dynamics, and relaxations with a learned potential, and not DFT (130 atoms): 100 s on one shared H100.", "relaxations with a learned potential, and not DFT (130 atoms): 1 s on one shared H100.", "rev-vdW-DF2 relaxation of a slab in our DFT code, 5 runs (130 atoms): 115 to 147 s each on 16 vCPUs (AMD EPYC).", "rev-vdW-DF2 single point on a slab in our DFT code, with a search for lower electronic states, 4 runs (130 to 133 atoms): 82 to 1,099 s each on 16 vCPUs (AMD EPYC, Intel Xeon).", "a search for a fragment's poses with the learned potential PET-MAD (103 atoms): 349 s on 16 vCPUs (Intel Xeon).", "a search for a step's saddles with the learned potential PET-MAD, 2 runs (103 to 133 atoms): 1,545 to 1,656 s each on 16 vCPUs (AMD EPYC, Intel Xeon).", "a search for a fragment's poses among spectators with the learned potential PET-MAD (133 atoms): 712 s on 16 vCPUs (Intel Xeon).", "rev-vdW-DF2 search for a saddle and its ends in our DFT code, with the learned potential PET-MAD choosing the steps (133 atoms): 2,149 s on 16 vCPUs (Intel Xeon).", "r²SCAN+rVV10 single point on a slab in our DFT code, with a search for lower electronic states, 2 runs (130 to 133 atoms): 337 to 442 s each on 16 vCPUs (AMD EPYC).", "optB88-vdW single point on a slab in our DFT code, with a search for lower electronic states, 2 runs (130 to 133 atoms): 140 to 141 s each on 16 vCPUs (AMD EPYC, Intel Xeon).", "RPBE single point on a slab in our DFT code, with a search for lower electronic states, 2 runs (130 to 133 atoms): 123 to 159 s each on 16 vCPUs (AMD EPYC, Intel Xeon).", "rev-vdW-DF2 force constants of an adsorbate by finite differences in our DFT code (133 atoms): 849 s on 16 vCPUs (Intel Xeon)."]}